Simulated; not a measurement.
{"property": "binding energies and charge levels of a defect pair", "host": "cubic BN", "formula": "BN", "space_group": "F-43m", "defect": "Be on a site of B next to a vacancy of N", "symbol": "Be_B–v_N", "method": "The defects' values and the gaps are calculated by DFT, and not measured. The main ones are the hybrid HSE06's, with PBE0's and r²SCAN's beside them where those were obtained. The program is the DFT code, a plane-wave PAW code, at 420 eV, with one mean-value k-point in each supercell. In every functional the cell is held at r²SCAN's lattice, and the host's sites and the distances between them are r²SCAN's. At each charge r²SCAN relaxed many starts in the small cell (sites, bonds made or broken, spins and random moves), and the best of those in the main cell. HSE06 then relaxed the best few at the charges that might be stable, with further starts where a carrier might settle on one atom. PBE0, whose gap is wider, relaxed HSE06's lowest states again. Charged cells have Kumagai and Oba's correction (Phys. Rev. B 89, 195205), by our own code, with the static permittivity. Band edges are the perfect crystal's in the same functional, a hybrid's from a coarse mesh plus r²SCAN's change to a fine one, and they aren't shifted to the measured gap. As a check of the size, r²SCAN's lowest structures were relaxed again in the large cell. There is no spin–orbit coupling, dispersion term or vibrational energy. Each run's spin is collinear and fixed. Open shells with no net spin were tried only on dangling bonds in a covalent crystal, or where some moments had turned over by themselves. Holes on separate anions were mostly tried only with parallel spins, so their net spin is undecided.", "known_error": "Against 60 measured levels of pairs, most of them in Si and none a deep one in an oxide, this method's HSE06 missed by 0.09 eV on average and by at most 0.42, so close levels or spins may be in the wrong order, and 14 of the 60 came out metastable or at or beyond a band's edge. Against 18 measured binding energies HSE06 missed by 0.21 eV on average and by at most 0.74, nearly always binding too strongly. Other functionals' values weren't checked against measurements. Levels in wide-gap oxides and nitrides are probably less sure, since they move with the share of exact exchange. The large cell moved about 95% of r²SCAN's levels and bindings by 0.09 eV or less, though it tends to move a layered host's further. Searching 61 defects again, with three times the random moves, found a lower state in HSE06 for 5 of them, by 0.2 to 0.5 eV, and at 7 of 183 stable charges.", "definitions": "The two parts are nearest neighbours of their kinds of site, and an interstitial lies beside its partner or on an atom beside it. A binding energy is the separate parts' energy less the pair's, so it's positive where they attract. At a fixed charge the parts share it in the cheapest way that their counted states allow, which may leave a hole (h⁺) or an electron (e⁻) to the crystal. At a given Fermi level each has its own stable charge, and electrons come and go at that level. A neutral defect is the lowest of its neutral state and its charged ones with their carriers given to the crystal, at the band's edge or self-trapped. Each charge has the lowest sites, shape and spin that were found for it, so a level may join states on unlike sites. Levels are thermodynamic. Stable charges, structures and unlabelled values are HSE06's. A level at or just beyond an edge is of a localised state, and may lie inside the real gap, above all where HSE06's is too narrow. Another functional's values are for the same charges, from its own valence band, and may lie outside its own gap. They're left out where no such state was obtained in it, or its lowest isn't counted. A state isn't counted if a carrier has over 30% of its weight spread on the far half of the atoms, so shallow, hydrogen-like levels are missing, and such a donor or acceptor shows as charged across the gap. Nor is one in which the host breaks down at an extreme charge, by joining its anions with more holes than the parts bring or by further atoms leaving their sites, though most that have a milder charge's shape do count, as do most pairs with v_O at +2. Such states weren't searched in full. A state's energy is its cell's less the perfect cell's, with its electrons exchanged at the valence band's top and no reservoir for its atoms. Its nearest atoms are in Å from its middle. An atom's moment is the spin in its share of the cell, which can be a neighbour's dangling bond's. A small v is a vacancy.", "notes_with_values_in_HSE06_unless_they_name_another_method": ["Some of these results are doubtful; see the notes after them."], "band_gap_eV": {"HSE06": 5.79, "PBE0": 6.56, "r2SCAN": 5.0}, "binding_energies": {"at_fixed_charge": [{"reaction": "Be_B(-1) + v_N(+3) → Be_B–v_N(+2)", "binding_eV": {"HSE06": 2.52, "PBE0": 2.52, "r2SCAN": 2.42, "r2SCAN_in_the_large_cell": 2.46}}, {"reaction": "Be_B(-1) + v_N(+2) → Be_B–v_N(+1)", "binding_eV": {"HSE06": 1.98, "PBE0": 1.98, "r2SCAN": 1.9, "r2SCAN_in_the_large_cell": 1.88}}, {"reaction": "Be_B(-1) + v_N(+1) → Be_B–v_N(0)", "binding_eV": {"HSE06": 1.43, "PBE0": 1.44, "r2SCAN": 1.35, "r2SCAN_in_the_large_cell": 1.35}}, {"reaction": "Be_B(-1) + v_N(0) → Be_B–v_N(-1)", "binding_eV": {"HSE06": 0.9, "PBE0": 0.9, "r2SCAN": 0.83, "r2SCAN_in_the_large_cell": 0.83}}, {"reaction": "Be_B(-1) + v_N(-1) → Be_B–v_N(-2)", "binding_eV": {"HSE06": 0.14, "PBE0": 0.14, "r2SCAN": 0.18, "r2SCAN_in_the_large_cell": 0.13}}], "by_fermi_level_in_HSE06": [{"fermi_level": "the valence band's top", "reaction": "Be_B(-1) + v_N(+3) → Be_B–v_N(+2)", "binding_eV": {"HSE06": 2.52}}, {"fermi_level": "mid-gap", "reaction": "Be_B(-1) + v_N(+1) → Be_B–v_N(0)", "binding_eV": {"HSE06": 1.43}}, {"fermi_level": "the conduction band's bottom", "reaction": "Be_B(-1) + v_N(-1) → Be_B–v_N(-2)", "binding_eV": {"HSE06": 0.14}}], "between_neutral_defects_in_HSE06": {"binding_eV": {"HSE06": 6.09}, "with_their_carriers_in_the_crystal": ["Be_B(-1)"]}, "further_apart_in_r2SCAN": {"charge": 2, "about": "Some pairings beyond nearest neighbours, on the nearest pair's kinds of site, each relaxed once at its spin, with no search. A negative energy means that it's bound more strongly.", "pairings": [{"sites_apart_Å": 2.99, "energy_above_the_nearest_pair_eV": {"r2SCAN": 0.56}}]}}, "stable_charges_in_HSE06": [2, 1, 0, -1, -2], "charge_transition_levels": [{"transition": "(+2/+1)", "above_valence_band_eV": {"HSE06": 1.03, "PBE0": 1.4, "r2SCAN": 0.37, "r2SCAN_in_the_large_cell": 0.41}, "below_conduction_band_in_HSE06_eV": 4.77}, {"transition": "(+1/0)", "above_valence_band_eV": {"HSE06": 1.19, "PBE0": 1.56, "r2SCAN": 0.65, "r2SCAN_in_the_large_cell": 0.64}, "below_conduction_band_in_HSE06_eV": 4.61}, {"transition": "(0/-1)", "above_valence_band_eV": {"HSE06": 5.19, "PBE0": 5.57, "r2SCAN": 4.51, "r2SCAN_in_the_large_cell": 4.49}, "below_conduction_band_in_HSE06_eV": 0.6}, {"transition": "(-1/-2)", "above_valence_band_eV": {"HSE06": 5.47, "PBE0": 5.85, "r2SCAN": 4.83, "r2SCAN_in_the_large_cell": 4.85}, "below_conduction_band_in_HSE06_eV": 0.33}], "parts_alone": {"Be_B": {"stable_charges_in_HSE06": [-1], "charge_transition_levels": []}, "v_N": {"stable_charges_in_HSE06": [3, 2, 1, 0, -1], "charge_transition_levels": [{"transition": "(+3/+2)", "above_valence_band_eV": {"HSE06": 0.49, "PBE0": 0.87, "r2SCAN": -0.15, "r2SCAN_in_the_large_cell": -0.16}, "below_conduction_band_in_HSE06_eV": 5.31}, {"transition": "(+2/+1)", "above_valence_band_eV": {"HSE06": 0.64, "PBE0": 1.02, "r2SCAN": 0.11, "r2SCAN_in_the_large_cell": 0.1}, "below_conduction_band_in_HSE06_eV": 5.15}, {"transition": "(+1/0)", "above_valence_band_eV": {"HSE06": 4.66, "PBE0": 5.03, "r2SCAN": 3.99, "r2SCAN_in_the_large_cell": 3.98}, "below_conduction_band_in_HSE06_eV": 1.14}, {"transition": "(0/-1)", "above_valence_band_eV": {"HSE06": 4.71, "PBE0": 5.09, "r2SCAN": 4.18, "r2SCAN_in_the_large_cell": 4.16}, "below_conduction_band_in_HSE06_eV": 1.08}], "levels_at_or_just_beyond_an_edge_in_HSE06": [{"transition": "(-1/-3)", "above_valence_band_eV": {"HSE06": 5.92, "PBE0": 6.3, "r2SCAN": 5.24}, "below_conduction_band_in_HSE06_eV": -0.13, "below_conduction_band_in_PBE0_eV": 0.26}]}}, "states": [{"method": "HSE06", "charge": 2, "stable_for_fermi_levels_eV": [0.0, 1.03], "net_spin_μB": 0, "structure": "One Be lies 0.30 Å from a 4-fold site of B, with 3 N at 1.58 Å. A 4-fold site of N is empty, 1.87 Å from the Be.", "energy_eV": {"HSE06": 450.27}, "of_which_Kumagai_Oba_correction_eV": 0.814, "nearest_atoms": ["Be -0.54 -0.54 -0.54", "N 0.60 -1.31 -1.31", "N -1.31 0.60 -1.31", "N -1.31 -1.31 0.61", "B 1.65 1.65 -0.58", "B 1.65 -0.58 1.65", "B -0.58 1.65 1.65"]}, {"method": "HSE06", "charge": 1, "stable_for_fermi_levels_eV": [1.03, 1.19], "net_spin_μB": 1, "structure": "One Be lies on a 4-fold site of B, with 3 N at 1.60 Å. A 4-fold site of N is empty, 1.71 Å from the Be. Its largest moments, in μB, are 0.20 on B, 0.19 on B, 0.19 on B and 0.12 on Be.", "energy_eV": {"HSE06": 451.297}, "of_which_Kumagai_Oba_correction_eV": 0.143, "nearest_atoms": ["Be 0.49 0.49 -0.49", "N -0.55 1.35 -1.35", "N 1.35 1.35 0.55", "N 1.35 -0.55 -1.35", "B -1.52 0.55 1.52", "B 0.55 -1.52 1.53", "B -1.53 -1.52 -0.55"]}, {"method": "HSE06", "charge": 0, "stable_for_fermi_levels_eV": [1.19, 5.19], "net_spin_μB": 0, "structure": "One Be lies on a 4-fold site of B, with 3 N at 1.64 Å. A 4-fold site of N is empty, 1.55 Å from the Be.", "energy_eV": {"HSE06": 452.485}, "of_which_Kumagai_Oba_correction_eV": 0, "nearest_atoms": ["Be 0.45 0.45 -0.45", "B -1.39 0.49 1.39", "B 0.49 -1.39 1.39", "B -1.39 -1.39 -0.49", "N -0.50 1.39 -1.39", "N 1.39 1.39 0.50", "N 1.39 -0.50 -1.39"]}, {"method": "HSE06", "charge": -1, "stable_for_fermi_levels_eV": [5.19, 5.47], "net_spin_μB": 1, "structure": "One Be lies on a 4-fold site of B, with 3 N at 1.67 to 1.70 Å. A 4-fold site of N is empty, 1.42 Å from the Be. Its largest moments, in μB, are 0.50 on B and 0.12 on B.", "energy_eV": {"HSE06": 457.678}, "of_which_Kumagai_Oba_correction_eV": 0.341, "nearest_atoms": ["Be -0.41 0.41 0.42", "B -0.45 -1.22 -1.37", "B 1.22 0.46 -1.38", "B 1.34 -1.35 0.59", "N 0.46 1.42 1.42", "N -1.42 -0.46 1.42", "N -1.43 1.43 -0.48"]}, {"method": "HSE06", "charge": -2, "stable_for_fermi_levels_eV": [5.47, 5.79], "net_spin_μB": 0, "structure": "One Be lies on a 4-fold site of B, with 3 N at 1.63 to 1.64 Å. Of the host's other atoms, these have drawn together: B–B from 2.55 to 1.79 Å and B–B from 2.55 to 1.82 Å. Of the host's other atoms, these have drawn apart: N–B from 1.56 to 2.21 Å and N–B from 1.56 to 2.17 Å.", "energy_eV": {"HSE06": 463.147}, "of_which_Kumagai_Oba_correction_eV": 1.151, "nearest_atoms": ["Be 0.00 0.00 0.00", "N -0.92 -0.96 0.95", "N 0.96 0.94 0.93", "N -0.92 0.95 -0.96", "B 0.74 -1.47 -1.51"]}], "search": {"charges_tried": [-4, -3, -2, -1, 0, 1, 2, 3, 4], "r2SCAN_relaxations_in_the_small_cell": 333, "r2SCAN_relaxations_in_the_main_cell": 34, "HSE06_relaxations": 7}, "host_crystal": {"lattice": "relaxed in r²SCAN", "primitive_cell_Å": ["1.8048 -1.8048 0.0000", "-1.8048 0.0000 -1.8048", "1.8048 1.8048 0.0000"], "atoms_Å": ["B 0.0000 0.0000 0.0000", "N 0.9024 -0.9024 -0.9024"], "static_permittivity_in_r2SCAN_xx_yy_zz": [6.9, 6.9, 6.9], "supercells": {"small": {"atoms": 96, "nearest_image_Å": 8.8}, "main": {"atoms": 216, "nearest_image_Å": 10.8, "matrix": [[-3, 0, 3], [-3, 0, -3], [-3, -6, -3]], "k_point": [0.23, -0.23, -0.25]}, "large": {"atoms": 512, "nearest_image_Å": 14.4}}}, "notes_on_the_results": {"notes_with_values_in_HSE06_unless_they_name_another_method": ["Be_B–v_N(-2) has no site that counts as empty, since an atom has moved to within 1 Å of the vacancy's.", "Be_B(+1) has a state whose carrier is too diffuse for this cell (37% of it is on the far half of the atoms), which isn't counted. As the cell gives it, it would be stable by up to 0.19 eV, so a level near that band may be missing.", "Be_B(0) has a state whose carrier is too diffuse for this cell (32% of it is on the far half of the atoms), which isn't counted. As the cell gives it, it would be stable by up to 0.30 eV, so a level near that band may be missing.", "v_N(-3) is metastable: in r²SCAN the same atoms are 3.29 eV lower as another defect, which isn't counted and wasn't itself searched. There: One B lies on a 4-fold site of N, with 3 B at 1.60 Å. A 4-fold site of B is empty, 1.56 Å from the B.", "v_N(-3) has no site that counts as empty, since an atom has moved to within 1 Å of the vacancy's.", "In r²SCAN, at some Fermi levels, the atoms of v_N are lower as another defect of charge -3, which isn't counted. There: One B lies on a 4-fold site of N, with 3 B at 1.60 Å. A 4-fold site of B is empty, 1.56 Å from the B."]}, "run_times": ["search of many r²SCAN relaxations, four at a time, in the small cell, 14 runs (95 to 96 atoms): 240 to 618 s each on 16 vCPUs (AMD EPYC, Intel Xeon).", "r²SCAN relaxation, in the main cell, 36 runs: 24 to 220 s each on 8 vCPUs (AMD EPYC, Intel Xeon).", "HSE06 band edges, in the primitive cell (2 atoms): 5 s on 32 vCPUs (AMD EPYC).", "r²SCAN band edges, in the primitive cell, 2 runs (2 atoms): 6 to 28 s each on 32 vCPUs (AMD EPYC).", "HSE06 relaxation, in the main cell, 8 runs: 4 to 12 s each on one H100.", "r²SCAN relaxation, in the large cell, 6 runs: 4 to 8 s each on one H100.", "PBE0 relaxation, in the main cell, 6 runs: 4 to 6 s each on one H100.", "PBE0 band edges, in the primitive cell (2 atoms): 5 s on 32 vCPUs (AMD EPYC)."]}